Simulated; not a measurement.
{"formula": "LiNpSbS4", "space_group": "Imma", "property": "orbital make-up of the electronic states", "method": {"name": "r²SCAN+rVV10, with Löwdin's projections of the states", "program": "our DFT code", "known_error": "In our tests on 61 crystals, our DFT code and VASP agreed within 0.05 eV on a centre and 1 point on a share nine times in ten, but another choice of orbitals often changes a share by 10 to 60% of itself, and typically moves a centre by 0.1 eV, or by 0.3 for an early metal's d and 0.7 for a metal's p."}, "notes": ["Our DFT code projects the states on free atoms' orbitals, made orthogonal by Löwdin's method, and our own script averages over energy, so counts and shares are approximate.", "A shell's centre is the mean energy of the middle 80% of its filled states, over all its element's atoms, and its marks are the means around their 10% and 90% points. Its count includes its share of the bonds, so a formally empty shell has one too.", "Energies are from the valence-band top, and states are counted down to −12 eV, or −17 for Np 6d, Sb 5s, Sb 5p and S 3p. A shell may have gaps between its marks, so its centre is a mean and needn't be a level. Weight in a distant band can pull a mark far out, and the centre too.", "In reality the 5f states of Np are much changed by spin–orbit coupling and by correlation, which are left out, so their figures are only a rough guide.", "The shares of the highest filled and the lowest empty state are means over any states that are degenerate with them. Those within 0.3 eV can differ, since a flatter band nearby can outweigh that state.", "The rest of the states lies in shells that aren't named, such as most elements' outer s, or in no orbital, as between the atoms. Most metals' empty p shells aren't projected on, so their neighbours' counts and shares take in part of that weight.", "The d shell of Np is wide enough to take in part of the neighbours' states, so its weight in the filled states can be too high.", "These states are calculated without spin–orbit coupling, which would split Sb 5p.", "The remaining notes are on the crystal's structure and ground state.", "A partly filled 5f shell has several states in r²SCAN, and a calculation can end in one that is up to 0.1 eV per atom above the lowest, with another gap and another ranking of the magnetic orders.", "The ground state's moments on neptunium are the spins alone, without the orbital moments that spin–orbit coupling brings. The real moments on neptunium, and their order, may be quite different, or they may vanish.", "r²SCAN puts the filled 5f levels of neptunium too high and the empty ones too low, so the real gap may be much wider than r²SCAN's.", "r²SCAN+rVV10 can choose the wrong magnetic order, or give one to a crystal that really has none."], "structure": {"cell": {"a": 7.751, "b": 7.979, "c": 11.247}, "sites": [["Li", "4e", 0, 0.25, 0.6272], ["Np", "4a", 0, 0, 0], ["Sb", "4c", 0.25, 0.25, 0.25], ["S", "8h", 0, 0.0076, 0.2373], ["S", "8i", 0.2372, 0.25, 0.007]], "relaxed_in": "r²SCAN+rVV10", "starting_structure": "a calculated one from the Alexandria database"}, "values": {"filled_shells": {"Np 6d": {"electrons_per_atom": 2.3, "centre_eV": null, "lower_mark_eV": null, "upper_mark_eV": -1.7}, "Np 5f": {"electrons_per_atom": 3.9, "centre_eV": -1.41, "lower_mark_eV": -2.6, "upper_mark_eV": -0.8}, "Sb 5s": {"electrons_per_atom": 1.9, "centre_eV": -8.06, "lower_mark_eV": -13.5, "upper_mark_eV": -0.8}, "Sb 5p": {"electrons_per_atom": 2.2, "centre_eV": null, "lower_mark_eV": null, "upper_mark_eV": -3.2}, "S 3p": {"electrons_per_atom": 4.6, "centre_eV": -2.96, "lower_mark_eV": -4.7, "upper_mark_eV": -1.6}}, "shares_within_0.3_eV_of_the_valence_band_top_percent": {"S 3p": 55, "Np 5f": 23, "Sb 5s": 15, "Np 6d": 4, "Sb 5p": 2, "the rest": 2}, "shares_within_0.3_eV_of_the_conduction_band_bottom_percent": {"Np 5f": 83, "S 3p": 10, "Np 6d": 3, "Sb 5p": 1, "the rest": 3}, "shares_of_the_highest_filled_state_percent": {"S 3p": 61, "Np 5f": 21, "Sb 5s": 15, "Sb 5p": 1, "the rest": 2}, "shares_of_the_lowest_empty_state_percent": {"Np 5f": 85, "S 3p": 6, "Np 6d": 4, "Sb 5p": 2, "the rest": 3}}, "ground_state": {"method": "r²SCAN+rVV10", "program": "our DFT code", "energy_above_hull_meV_per_atom": 44, "magnetic_order": "antiferromagnetic"}, "notes_on_the_results": {"notes": ["Part of Np 6d lies far down, among the s bands, which pull its lower mark down to −13.0 eV, and can pull its centre too, which comes out at −5.12 eV, so neither is given as a value.", "Part of Sb 5p lies far down, among the s bands, which pull its lower mark down to −12.6 eV, and can pull its centre too, which comes out at −5.22 eV, so neither is given as a value."]}, "run_times": {"this_property": ["Our DFT code, r²SCAN+rVV10 single point with density of states (28 atoms, 5×5×5 k-mesh, 9×9×9 k-mesh for the density of states, spin-polarised): 18 min on 16 vCPUs (Intel Xeon)."]}}